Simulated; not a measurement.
{"formula": "CaLa2ZrO6", "space_group": "R-3", "property": "large polarons", "method": {"name": "r²SCAN, by Fröhlich's model and Feynman's solution of it, from the band masses, the Born charges and the vibrations at Γ", "program": "dft", "known_error": "In our tests on six simple semiconductors and halides, the electrons' coupling lay within 20% of the value that follows from measurements in five (listed by Devreese, arXiv:cond-mat/0004497) and was half of it in CuCl (whose measured phonon we took from memory), and holes, edges of d or f bands and compounds of Pb, Bi or Po weren't tested."}, "notes": ["Masses are in electron masses, at the polar phonons' energy from each band edge, and α is the Fröhlich coupling. The model leaves out short-range forces, which can trap a carrier whatever its α.", "Here k is in the reciprocal vectors of the cell that is given.", "The remaining notes are on the crystal's structure and ground state.", "The gap in r²SCAN is typically 20 to 30% too narrow, by our tests."], "values": {"electron_frohlich_coupling": null, "electron_polaron_binding_meV": null, "electron_polaron_mass_m_e": null, "hole_frohlich_coupling": 5.14, "hole_polaron_binding_meV": 313, "hole_polaron_mass_m_e": null, "mean_longitudinal_polar_phonon_meV": 57}, "structure": {"cell": {"a": 5.985, "c": 14.381}, "sites": [["Ca", "3a", 0, 0, 0], ["La", "6c", 0, 0, 0.2661], ["Zr", "3b", 0, 0, 0.5], ["O", "18f", 0.04, 0.2999, 0.5868]], "relaxed_in": "r²SCAN", "starting_structure": "a calculated one from the Alexandria database"}, "ground_state": {"method": "r²SCAN", "program": "dft", "energy_above_hull_meV_per_atom": 39, "magnetic_order": "none"}, "notes_on_the_results": {"notes": ["ε∞ is 4.28 and ε₀ is 56.1, and 1/ε∞ − 1/ε₀, as a mean over directions, is 0.211. The longitudinal polar modes that screen most lie between 19 and 79 meV. One mean stands for them only roughly.", "Electrons, at the zone-boundary point k = (0.5, 0, 0.5): the conductivity mass is 4.4, and α uses ⟨√m⟩² = 5.5. Summed over the polar modes, α is 7.96, and with a mean phonon of 57 meV the length √(ħ/2mω) is 3.5 Å. The polaron is bound by 547 meV, and its mass is 160. By direction and band, the masses run from about 3.3 to 13 or more, so one mass stands for them only roughly. The polaron's binding and mass are unsure, since so strongly coupled a carrier may well trap itself and hop, which a large polaron's model doesn't describe. None of these numbers for the electrons counts as a value, since in r²SCAN another valley at a point near k = (0, 0.5, 1), or a flat stretch of the band, lies within 0.05 eV of their edge, and the model leaves that out.", "Holes, at the zone-boundary point k = (0.5, 0, 0.5): the conductivity mass is 2.0, and α uses ⟨√m⟩² = 2.2. Summed over the polar modes, α is 5.14, and with a mean phonon of 56 meV the length √(ħ/2mω) is 5.5 Å. The polaron is bound by 313 meV, and its mass is 12. With the band's anisotropy, the coupling is taken to add to the polaron's mass as α = 5.75 would in a round band. By direction and band, the masses run from about 1.2 to 5.2 or more, so one mass stands for them only roughly. The polaron's mass counts as no value, since at so strong a coupling it rises steeply with any error in α, and the carrier may trap itself. Another valley at Γ, 0.09 eV further from the gap, is left out."]}, "run_times": {"this_property": ["r²SCAN DFPT Γ-point phonons, permittivity and Born charges with their ground state (10 atoms, 4×4×4 k-mesh, further k-points of its own for the field's response): 22 s on 16 vCPUs (Intel Xeon).", "r²SCAN single point with band energies (10 atoms, 4×4×4 k-mesh, bands at 189 k-points): 5 s on 16 vCPUs (AMD EPYC).", "r²SCAN single point with band energies, 6 runs (10 atoms, 4×4×4 k-mesh): from 5 s (bands at 3 k-points) to 19 s (bands at 25 k-points) on 4 vCPUs (Intel Xeon), summing to 60 s.", "Together these used 11 vCPU-minutes."]}}